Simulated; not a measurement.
{"formula": "Li4NiRhO6", "space_group": "C2", "property": "relaxed structure and formation energy", "method": {"name": "r²SCAN+U (U = 2.4 eV on Ni)", "program": "dft", "known_error": "On oxides and halides with a U in our tests, it missed measured formation enthalpies by 0.03 eV per atom and volumes by 1% on average. Its competing phases and elements may have used any of our builds. Put on one zero, their energies agreed within 0.13 meV per atom in nine of ten, but about one magnetic run in fifty ended in another state."}, "notes": ["A learned potential took the relaxation's first steps, and DFT finished it. No distortion of lower symmetry was looked for, except any that an order of spins or orbitals brings, so the crystal may be unstable against one.", "The hull is built from a list of measured and predicted phases of these elements, in the same method. Most of those were relaxed by a learned potential and then loosely by DFT, which in a few left the potential's cell as it was.", "The energies of the metals with a U, and of O₂, F₂ and Cl₂, each have a shift that is fitted to measured formation enthalpies.", "A label such as Li1 counts that element's sites, in the structure's order.", "The formation energy is relative to bcc Li, Ni's fitted energy, fcc Rh and O₂'s fitted energy.", "Our list of phases has no other structure of this formula, so none was compared.", "The calculation leaves out spin–orbit coupling, which is strong on Rh, and can change or remove the moments, and with them the order and any gap.", "r²SCAN+U can choose the wrong magnetic order, or give one to a crystal that really has none."], "caution": "Some of these results are doubtful; see the notes after them.", "values": {"formation_energy_eV_per_atom": -1.628, "energy_above_hull_meV_per_atom": 5, "band_gap_eV": 0.0, "states_at_fermi_level_per_eV_per_atom": 0.07, "unenhanced_sommerfeld_coefficient_mJ_per_K2_per_mol_of_atoms": 0.16, "density_g_per_cm3": 4.68, "volume_Å3_per_atom": 8.43, "magnetic_order": "ferromagnetic", "kind_of_order_is_decided_in_this_method": false, "net_moment_μB_per_formula_unit": 1.0, "dimensions_of_bonding": 3, "is_polar": true, "nearest_neighbours_Å": {"Ni–O": 1.89, "Rh–O": 1.94, "Li–O": 2.02}, "neighbours": {"Li1, Li2 and Li3": "6 O at 2.03 to 2.22 Å [LiO₆ octahedron, angles 81 to 99°]", "Li4": "6 O (2 at 2.02, 2 at 2.07 and 2 at 2.09 Å) [LiO₆ octahedron, angles 81 to 96°]", "Ni": "6 O (4 at 1.89 and 2 at 1.90 Å) [NiO₆ octahedron]", "Rh": "6 O (2 at 1.94, 2 at 2.00 and 2 at 2.02 Å) [RhO₆ octahedron, angles 82 to 95°]", "O1, O2 and O3": "1 Ni at 1.89 to 1.90 Å, 1 Rh at 1.94 to 2.02 Å and 4 Li at 2.02 to 2.22 Å"}, "shortest_distances_of_other_pairs_Å": {"Li–Li": 2.76, "Li–Ni": 2.81, "Ni–Rh": 2.87, "Li–Rh": 2.87}, "lowest_mixture_of_other_formulas": [{"formula": "Li2NiO3", "space_group": "C2/m", "share_of_atoms": 0.5, "formation_energy_eV_per_atom": -1.604, "structure_is_from": "the Materials Project"}, {"formula": "Li2RhO3", "space_group": "C2/m", "share_of_atoms": 0.5, "formation_energy_eV_per_atom": -1.66, "structure_is_from": "the Materials Project"}], "energy_above_that_mixture_meV_per_atom": 5}, "structure": {"cell": {"a": 5.016, "b": 8.582, "c": 5, "beta": 109.9}, "sites": [["Li", "2a", 0, 0, 0], ["Li", "2a", 0, 0.3219, 0], ["Li", "2a", 0, 0.6642, 0], ["Li", "2b", 0, 0.1543, 0.5], ["Ni", "2b", 0, 0.8263, 0.5], ["Rh", "2b", 0, 0.489, 0.5], ["O", "4c", 0.2256, 0.6655, 0.7296], ["O", "4c", 0.2606, 0.4792, 0.2687], ["O", "4c", 0.2363, 0.8343, 0.2761]], "relaxed_in": "r²SCAN+U (U = 2.4 eV on Ni)", "before_relaxation": {"source": "a calculated one from the Open Quantum Materials Database", "space_group": "C2", "cell": {"a": 5.018, "b": 8.697, "c": 4.999, "beta": 109.61}, "sites": [["Li", "2a", 0, 0, 0], ["Li", "2a", 0, 0.3215, 0], ["Li", "2a", 0, 0.6648, 0], ["Li", "2b", 0, 0.162, 0.5], ["Ni", "2b", 0, 0.829, 0.5], ["Rh", "2b", 0, 0.4954, 0.5], ["O", "4c", 0.2331, 0.6601, 0.7371], ["O", "4c", 0.2442, 0.4897, 0.2638], ["O", "4c", 0.2499, 0.8363, 0.265]]}}, "notes_on_the_results": {"notes": ["The states at the Fermi level are averaged over about 0.1 eV. Its bands overlap so little that this average may be what gives it most of them, so they and the Sommerfeld coefficient are only rough.", "Through their 6 O, Li1 to Li3 each share edges with 8 Li, 2 Ni and 2 Rh, and corners with 2 Li (Li–O–Li 170 to 173°), 2 Ni and 2 Rh. Through its 6 O, Li4 shares edges with 6 Li, 3 Ni and 3 Rh, and corners with 6 Li (Li–O–Li 170 to 173°). Through its 6 O, Ni shares edges with 9 Li and 3 Rh, and corners with 6 Li. Through its 6 O, Rh shares edges with 9 Li and 3 Ni, and corners with 6 Li.", "The relaxed crystal is itself among the listed phases, one from OQMD.", "The magnetic order is undecided, since the lowest states are too close to rank with confidence.", "Occupations of the d shells' natural orbitals, out of 1 for each spin, with U = 2.4 eV on Ni: Ni, majority 1.00 × 3, 0.61, 0.59 and minority 1.00 × 3, 0.48, 0.46.", "The electrons with a U may settle in several states, and this is the lowest that a search found in this cell.", "It has no gap, as the valence and conduction bands overlap, by at least 0.04 eV.", "The crystal comes out as a metal with its U, which suits insulators: a U favours moments, and an order of charges or orbitals that would open a gap can be missed."]}, "run_times": {"relaxation_and_ground_state": ["The learned potential PET-OMat, first guess at the structure, which DFT may not use (12 atoms): 9 s on 4 vCPUs (AMD EPYC).", "r²SCAN+U single point, 11 runs (12 atoms): from 12 s (60 k-points, spin-polarised, light settings) to 31 s (100 k-points, spin-polarised) on 4 vCPUs (Intel Xeon), summing to 3.8 min.", "r²SCAN+U single point, 29 runs (spin-polarised): from 9 s (12 atoms, 294 k-points, light settings) to 65 s (24 atoms, 500 k-points) on 16 vCPUs, summing to 13 min.", "r²SCAN+U search for the lowest filling of the orbitals, 3 runs (12 atoms, 3×3×3 k-mesh, spin-polarised, light settings): 21 to 65 s each on 4 vCPUs (Intel Xeon), summing to 2.4 min.", "r²SCAN+U relaxation, 7 runs: from 33 s (12 atoms, 448 k-points, 8 steps) to 3.1 min (24 atoms, 108 k-points, spin-polarised, 15 steps) on 16 vCPUs, summing to 14 min.", "r²SCAN+U single point with band energies, 6 runs (12 atoms, 864 k-points, spin-polarised): from 36 s (bands at 49 k-points) to 1.9 min (bands at 989 k-points) on 16 vCPUs (Intel Xeon), summing to 7.5 min.", "Together these used 9.4 vCPU-hours."]}}